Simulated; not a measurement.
{"formula": "K2CeAcSe4", "space_group": "P2/m", "property": "refractive index and optical absorption", "method": {"name": "r²SCAN+rVV10 by independent particles, moved to HSE06's gap, without excitons, local fields, phonons or spin–orbit coupling", "program": "dft", "known_error": "We have no test on magnets, and in our tests on 54 other crystals with direct gaps over 1.2 eV, it missed the refractive index measured below the gap by 3% on average."}, "notes": ["Spin–orbit coupling, which is left out, splits a partly filled f shell, and may change the gap and this spectrum markedly.", "The onsets share the error of HSE06's gap. We have no test on such magnets, and in our tests on 44 magnetic insulators of 3d metals HSE06 missed the measured gap by 0.7 eV on average.", "The remaining notes are on the crystal's structure and ground state.", "r²SCAN leaves the 4f electron of trivalent Ce at the Fermi level, which can make an insulator a metal. A partly filled 4f shell has several states in r²SCAN, and a calculation can end in one that is up to 0.1 eV per atom above the lowest.", "r²SCAN+rVV10 can choose the wrong magnetic order, or give one to a crystal that really has none."], "caution": "Some of these results are doubtful; see the notes after them.", "values": {"refractive_index_at_long_wavelengths": 2.04, "electronic_permittivity": 4.17, "refractive_index_at_589_nm": 2.1, "refractive_index_at_589_nm_by_polarisation": {"perpendicular to the ab plane": 2.03, "along b": 2.14, "along a": 2.14}, "birefringence_at_long_wavelengths": 0.095, "birefringence_at_589_nm": 0.109, "abbe_number": 24, "onset_of_direct_absorption_at_1_per_μm_eV": 3.8, "onset_above_band_gap_eV": 0.69, "onset_of_direct_absorption_at_10_per_μm_eV": 4.95, "direct_absorption_at_589_nm_per_μm": 0, "efficiency_of_an_ideal_solar_cell_0.5_μm_thick_by_direct_absorption_percent": 1.0}, "structure": {"cell": {"a": 7.731, "b": 4.46, "c": 7.982, "beta": 108.89}, "sites": [["K", "1a", 0, 0, 0], ["K", "1e", 0.5, 0.5, 0], ["Ce", "1f", 0, 0.5, 0.5], ["Ac", "1g", 0.5, 0, 0.5], ["Se", "2m", 0.2301, 0, 0.7154], ["Se", "2n", 0.2504, 0.5, 0.2796]], "relaxed_in": "r²SCAN+rVV10", "starting_structure": "a calculated one from the Alexandria database"}, "ground_state": {"method": "r²SCAN+rVV10", "program": "dft", "energy_above_hull_meV_per_atom": 6, "magnetic_order": "antiferromagnetic", "kind_of_order_is_decided_in_this_method": false}, "notes_on_the_results": {"notes": ["Every transition is moved up by 2.07 eV, which makes the least direct gap 3.14 eV, as in HSE06. The band gap in HSE06 is 3.12 eV, and without phonons nothing is absorbed between the two.", "The transition across r²SCAN+rVV10's least direct gap is forbidden or nearly so: its Kane energy 2|p|²/m is under 0.01 eV. The first transition at that point whose mean Kane energy is 1 eV or more lies 2.65 eV higher.", "Direct absorption that is under 1 per μm, but can still matter in a thick piece, begins at the least direct gap of 3.14 eV.", "Some polarisation reaches 1 per μm at 3.17 eV, but from 4.13 to 4.76 eV none does, and only at 4.79 eV do they all. The first polarisation lies nearly perpendicular to the bc plane and the last at 29° from c, 70° apart. In between, the strongest absorption falls back to 0.11 per μm, at 3.30 eV.", "Up to 10 eV, the mean ε₂, smoothed by 0.1 eV, has peaks of 5.3 at 6.0 eV and 8.2 at 8.4 eV.", "Sunlight (AM1.5G) offers 1.3 mA/cm² above the band gap of 3.12 eV, of which a film 500 nm thick on a mirror, with no reflection at its front, absorbs 0.4. With only the radiative loss of a perfect absorber with that gap, a film's efficiency would be 1.0%. That is as uncertain as the absorption near the edge.", "The shift exceeds the gap that it corrects, so the strength of the absorption near the edge is uncertain. Where that absorption is strong, the index is uncertain too, even at long wavelengths. In a magnet one shift for all transitions is crude, and those within an ion's own shell, which colour many such crystals, are missing. r²SCAN+rVV10 misplaces the f levels of Ce, so the transitions from or to them are unreliable.", "A weaker band lies below the main absorption, and the onset at 1 per μm may be either's.", "The remaining notes are on the crystal's structure and ground state.", "The magnetic order is undecided, since the lowest states are too close to rank with confidence.", "The gap depends on the order: in r²SCAN+rVV10 and on the same k-points, another state, with a net moment of 1.0 μB per formula unit, has a gap that is 0.08 eV narrower.", "Beside the open 4f shell of trivalent Ce, the gap in r²SCAN+rVV10 usually opens at the 4f levels, and one of this size was typically a third of HSE06's in our tests."]}, "run_times": {"this_property": ["HSE06 single point with band energies (16 atoms, 8 k-points, bands at 5 k-points, spin-polarised): 6.9 min on 32 vCPUs (Intel Xeon).", "r²SCAN+rVV10 single point with independent-particle optics, 2 runs (16 atoms, 72 k-points, spin-polarised): 94 s (1 k-point for the optics, 75 empty bands) and 43 min (138 empty bands, k·p interpolation between the k-points) on 16 vCPUs (Intel Xeon).", "Together these used 16 vCPU-hours."]}}